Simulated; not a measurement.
{"material": "amorphous SiO₂/largely crystalline HfO₂ with an oxide layer of Zr, at 3.6×10¹⁴ cations/cm²", "family": "thinner and thicker dipole layers between amorphous silica and largely crystalline hafnia", "design": {"dopant": "Zr", "codopant": null, "share": 50, "cations": 4}, "added_cations_1e14_per_cm2": {"Zr": 3.63}, "method": "Learned potentials made this structure. NEP89 quenched the two films, and PET-MAD relaxed them, and then, with every mass set to 25 u, melted the middle of the stack at 5000 K, held it at 3200 K for 4.5 ps, cooled it to 1400 K in 9 ps and then to 100 K, and relaxed it. r²SCAN at 500 eV (PAW, Γ point, dipole correction) then relaxed it for up to 12 steps, towards 0.12 eV/Å. Atoms tagged 0 stayed where the potentials put them, and those tagged 2 moved as one body. The undoped stacks' and crystalline oxides' values were calculated beforehand in the DFT code, with the same PAW files. A threshold shift is the vacuum step of a blank, which is the same stack with a layer of HfO₂, less this stack's. The blank's layer has as many cations as this one. What HSE06 adds to the blank is taken from a blank with eight. No cell was tested for whether bonds still join the silica to the hafnia.", "check_against_measurements": "At this dose the method failed its check. With La, Al and Y, mean shifts from the blank were 0.165 V off, where predicting no shift gives 0.166, though the three came out in the measured order. From the stack with no layer, which wasn't the check's zero, they were 0.05 V off. The measured values were interpolated or scaled from other doses, and the other elements and quantities are unchecked at this one. No measured shift was compared for Zr.", "limits": "There is no silicon channel, gate metal or fixed charge, and the layer was put at the interface by hand. The potentials have no explicit long-range electrostatics. PET-MAD's energies favour large dipoles more than r²SCAN's do, so it probably exaggerates differences between layers. The slab's free faces can set its gap. The melt's height is fixed by an assumed volume for each oxide, which the added thickness mostly repeats.", "note": "This is one small glass. Its step scatters from glass to glass by 0.6 to 1.2 V, depending on the layer, so only the mean of many is a prediction. A state's shares are as the DFT code divides it among the atoms, and another division would give other shares.", "zero_of_the_shifts": "The blank only adds HfO₂ to HfO₂, which should shift nothing, yet its vacuum step lies 0.21 ± 0.05 V from that of the stack with no layer, for an unknown cause. So the zero of these shifts is unsure by about that much, and those from the blank were mostly more negative than the measured ones. This layer's mean shift is negative from the blank and positive from the stack with no layer, so the calculation doesn't show which way it moves a threshold.", "threshold_shift_of_all_cells_V": {"mean": -0.005, "standard_error": 0.066, "cells": 126, "mean_from_the_stack_with_no_layer": 0.207}, "r2SCAN": {"vacuum_step_hafnia_less_silica_eV": -1.897, "slab_gap_eV": 4.238, "highest_filled_state_shares": {"O": 0.94, "Si": 0.0, "Hf": 0.03, "Zr": 0.03}, "lowest_empty_state_shares": {"O": 0.39, "Si": 0.0, "Hf": 0.61, "Zr": 0.0}, "threshold_shift_V": 0.5, "largest_force_left_eV_per_angstrom": 0.078, "dopants": {"Zr": {"effective_coordination_number": 4.59, "oxygen_bond_angstrom": 2.038, "share_of_its_oxygens_on_Si": 0.5, "share_of_its_oxygens_on_Hf": 0.56}}, "Si_O_Si_bridges": 43, "oxygens_on_one_Si": 10, "O_O_bonds": 0}, "structure_from_the_learned_potentials": {"cell_angstrom": [10.5, 10.5, 28.0], "elements": "O Si Si Si O O O Si O O O Si Si O Si O Si Si Si O Si O O Si O O O Si Si O O O O O Si O O Si O O Si O O O O Si O O Si O O O O Si O Si O O O Si Si O O Si O O O O O O O O O O O O O O O Hf O O O Hf O O O Hf O O Hf O Hf O O O O Hf O O O Hf O O Hf O O Hf Hf Hf O O O Hf O Hf O O O O O Hf Hf Hf Hf O O O Hf Hf O O Hf O O O Hf Hf Hf O Hf O O O Zr O O Zr O O Zr O O O O Zr", "tags": "001111000001101110010001101001100011101001111100110101001111100011011110122121111112121212212111211222211221211221212212121221111222122211212221111111111111", "positions_angstrom": [[3.377, 3.662, 5.961], [4.443, 4.417, 6.945], [6.978, 6.361, 9.16], [3.448, 0.648, 14.202], [7.702, 7.215, 12.778], [1.422, 5.952, 15.153], [4.053, 10.207, 8.41], [3.452, 9.07, 7.407], [10.32, 10.194, 5.775], [0.429, 7.787, 7.058], [9.6, 4.135, 7.273], [3.536, 8.828, 12.068], [4.768, 10.407, 9.845], [0.727, 4.237, 5.317], [7.14, 3.99, 15.121], [7.358, 2.615, 14.314], [0.825, 7.851, 11.3], [1.226, 7.245, 8.406], [0.24, 4.218, 8.391], [2.917, 4.738, 12.899], [5.361, 7.169, 6.889], [0.87, 9.965, 8.23], [9.397, 2.346, 5.284], [8.303, 8.064, 11.525], [0.399, 1.329, 10.234], [4.699, 8.564, 6.503], [8.338, 1.752, 10.707], [9.644, 3.925, 5.686], [10.428, 0.563, 8.905], [1.97, 8.945, 11.604], [9.021, 10.258, 9.261], [4.219, 6.012, 6.822], [7.773, 5.666, 7.917], [6.551, 6.678, 5.897], [4.518, 1.976, 11.826], [5.13, 6.584, 15.467], [10.152, 3.719, 9.862], [0.819, 9.331, 6.73], [3.499, 1.885, 13.112], [2.749, 7.837, 8.245], [1.814, 3.294, 6.164], [7.919, 7.208, 10.18], [3.965, 1.101, 10.576], [5.903, 1.306, 12.346], [7.018, 5.15, 13.99], [3.042, 5.983, 11.923], [6.019, 4.172, 6.552], [0.948, 5.666, 8.503], [7.837, 0.253, 10.257], [6.347, 0.252, 9.609], [9.992, 1.498, 7.651], [9.881, 8.15, 11.918], [1.41, 1.772, 5.754], [4.638, 4.507, 9.947], [2.364, 9.515, 6.279], [7.235, 5.285, 6.407], [3.825, 7.284, 12.48], [4.728, 3.425, 11.141], [0.55, 7.81, 9.734], [9.844, 2.434, 10.9], [8.369, 6.065, 13.733], [4.112, 3.984, 8.47], [5.928, 7.349, 8.417], [10.37, 1.303, 6.07], [6.112, 5.198, 9.889], [10.027, 2.647, 12.489], [1.483, 3.366, 7.762], [7.79, 9.613, 11.457], [4.557, 9.132, 10.838], [9.657, 5.336, 13.2], [3.554, 5.616, 10.436], [8.346, 4.826, 5.291], [9.952, 1.872, 16.778], [3.376, 5.413, 20.899], [10.375, 0.162, 20.895], [8.611, 1.518, 19.001], [6.875, 7.94, 20.708], [5.235, 4.082, 18.758], [3.105, 4.481, 17.418], [3.389, 8.301, 18.643], [5.108, 6.811, 19.032], [1.536, 1.896, 18.802], [3.421, 9.625, 17.014], [10.376, 3.939, 22.284], [1.705, 9.5, 18.836], [8.624, 2.645, 22.656], [8.384, 4.092, 18.461], [1.625, 1.275, 21.178], [2.128, 0.574, 15.113], [5.125, 7.897, 22.664], [3.376, 3.937, 22.281], [6.863, 1.418, 17.073], [5.127, 1.274, 21.178], [10.492, 9.86, 17.066], [1.616, 6.903, 19.058], [3.526, 1.634, 17.16], [3.374, 2.686, 20.695], [8.635, 0.246, 17.098], [5.143, 1.523, 19.049], [1.629, 5.085, 22.715], [3.375, 0.159, 20.892], [8.625, 6.531, 21.195], [1.625, 2.645, 22.649], [6.961, 6.591, 17.253], [1.651, 5.918, 17.092], [8.626, 10.342, 22.712], [10.376, 5.415, 20.903], [6.898, 8.112, 18.625], [10.374, 9.194, 22.291], [1.812, 0.349, 17.113], [3.354, 7.0, 17.155], [5.126, 2.644, 22.65], [10.368, 2.69, 20.697], [8.906, 5.736, 17.232], [5.126, 5.084, 22.714], [10.45, 8.391, 18.631], [10.366, 7.942, 20.709], [8.623, 7.898, 22.67], [3.68, 9.794, 13.331], [6.874, 2.688, 20.696], [10.395, 7.104, 17.102], [8.625, 1.278, 21.181], [6.818, 2.863, 18.526], [5.128, 6.526, 21.192], [6.877, 3.937, 22.283], [8.559, 9.33, 18.633], [5.222, 9.356, 18.797], [6.768, 9.28, 16.725], [5.112, 0.274, 17.296], [3.376, 9.193, 22.287], [6.878, 5.413, 20.9], [1.627, 10.34, 22.709], [10.159, 2.87, 18.53], [5.124, 10.34, 22.71], [1.623, 7.898, 22.662], [8.627, 5.086, 22.716], [4.948, 5.646, 17.261], [3.521, 2.929, 18.61], [6.876, 9.192, 22.29], [0.218, 4.592, 17.714], [1.626, 6.528, 21.192], [6.876, 0.16, 20.895], [3.373, 7.938, 20.707], [8.699, 6.808, 19.065], [1.06, 4.768, 13.689], [0.783, 3.188, 14.795], [6.411, 9.182, 13.961], [9.528, 2.384, 14.653], [6.128, 4.04, 16.372], [1.422, 6.418, 11.842], [6.621, 7.736, 15.258], [4.881, 0.729, 15.104], [8.687, 4.136, 15.721], [8.612, 0.492, 14.977], [8.516, 6.804, 15.205], [6.649, 0.587, 14.032]]}, "structure_after_r2SCAN": {"cell_angstrom": [10.5, 10.5, 28.0], "elements": "O Si Si Si O O O Si O O O Si Si O Si O Si Si Si O Si O O Si O O O Si Si O O O O O Si O O Si O O Si O O O O Si O O Si O O O O Si O Si O O O Si Si O O Si O O O O O O O O O O O O O O O Hf O O O Hf O O O Hf O O Hf O Hf O O O O Hf O O O Hf O O Hf O O Hf Hf Hf O O O Hf O Hf O O O O O Hf Hf Hf Hf O O O Hf Hf O O Hf O O O Hf Hf Hf O Hf O O O Zr O O Zr O O Zr O O O O Zr", "tags": "001111000001101110010001101001100011101001111100110101001111100011011110122121111112121212212111211222211221211221212212121221111222122211212221111111111111", "positions_angstrom": [[3.377, 3.662, 5.961], [4.443, 4.417, 6.945], [6.991, 6.378, 9.148], [3.251, 0.823, 14.07], [7.626, 7.406, 12.725], [1.298, 6.299, 14.918], [4.053, 10.207, 8.41], [3.452, 9.07, 7.407], [10.32, 10.194, 5.775], [0.429, 7.787, 7.058], [9.6, 4.135, 7.273], [3.48, 8.957, 12.038], [4.762, 10.511, 9.813], [0.727, 4.237, 5.317], [7.036, 4.2, 14.992], [7.269, 2.843, 14.166], [0.793, 7.949, 11.237], [1.226, 7.245, 8.406], [0.24, 4.218, 8.391], [2.9, 4.879, 12.861], [5.361, 7.169, 6.889], [0.87, 9.965, 8.23], [9.397, 2.346, 5.284], [8.284, 8.17, 11.448], [0.381, 1.333, 10.24], [4.699, 8.564, 6.503], [8.322, 1.808, 10.645], [9.644, 3.925, 5.686], [10.428, 0.563, 8.905], [1.939, 9.048, 11.487], [9.008, 10.28, 9.229], [4.219, 6.012, 6.822], [7.773, 5.666, 7.917], [6.551, 6.678, 5.897], [4.433, 2.092, 11.737], [5.015, 6.875, 15.24], [10.15, 3.742, 9.852], [0.819, 9.331, 6.73], [3.319, 1.995, 12.929], [2.749, 7.837, 8.245], [1.814, 3.294, 6.164], [7.941, 7.238, 10.149], [3.95, 1.252, 10.441], [5.797, 1.438, 12.311], [6.9, 5.355, 13.861], [3.048, 6.103, 11.862], [6.019, 4.172, 6.552], [0.948, 5.666, 8.503], [7.816, 0.321, 10.185], [6.332, 0.353, 9.543], [9.992, 1.498, 7.651], [9.855, 8.251, 11.874], [1.41, 1.772, 5.754], [4.629, 4.592, 9.914], [2.364, 9.515, 6.279], [7.235, 5.285, 6.407], [3.792, 7.416, 12.43], [4.676, 3.557, 11.138], [0.488, 7.838, 9.686], [9.827, 2.461, 10.853], [8.287, 6.202, 13.616], [4.112, 3.984, 8.47], [5.928, 7.349, 8.417], [10.37, 1.303, 6.07], [6.127, 5.226, 9.887], [9.992, 2.72, 12.433], [1.483, 3.366, 7.762], [7.747, 9.691, 11.37], [4.562, 9.304, 10.882], [9.54, 5.437, 13.05], [3.569, 5.74, 10.377], [8.346, 4.826, 5.291], [9.919, 2.125, 16.631], [3.21, 5.851, 20.675], [10.208, 0.6, 20.672], [8.43, 1.907, 18.774], [6.708, 8.379, 20.485], [5.066, 4.47, 18.552], [2.954, 4.857, 17.19], [3.215, 8.682, 18.415], [4.94, 7.206, 18.805], [1.38, 2.282, 18.644], [3.214, 10.008, 16.837], [10.209, 4.377, 22.061], [1.519, 9.89, 18.645], [8.457, 3.084, 22.432], [8.236, 4.449, 18.283], [1.459, 1.714, 20.955], [1.906, 0.856, 14.943], [4.958, 8.336, 22.44], [3.21, 4.376, 22.058], [6.695, 1.729, 16.827], [4.96, 1.713, 20.955], [10.312, 10.139, 16.858], [1.467, 7.29, 18.834], [3.325, 2.005, 16.953], [3.207, 3.125, 20.471], [8.484, 0.572, 16.956], [4.98, 1.929, 18.816], [1.463, 5.524, 22.492], [3.209, 0.598, 20.669], [8.459, 6.969, 20.972], [1.458, 3.083, 22.425], [6.81, 6.922, 17.046], [1.506, 6.292, 16.855], [8.459, 10.78, 22.489], [10.21, 5.853, 20.679], [6.734, 8.481, 18.381], [10.208, 9.633, 22.067], [1.573, 0.731, 16.949], [3.206, 7.376, 16.919], [4.959, 3.082, 22.427], [10.201, 3.129, 20.474], [8.773, 6.065, 17.049], [4.959, 5.523, 22.49], [10.285, 8.737, 18.41], [10.2, 8.38, 20.486], [8.456, 8.337, 22.447], [3.489, 9.902, 13.325], [6.708, 3.127, 20.472], [10.255, 7.442, 16.887], [8.458, 1.716, 20.957], [6.64, 3.244, 18.26], [4.961, 6.965, 20.968], [6.71, 4.376, 22.06], [8.392, 9.702, 18.476], [5.067, 9.73, 18.565], [6.661, 9.585, 16.488], [4.904, 0.645, 17.1], [3.209, 9.632, 22.064], [6.711, 5.852, 20.677], [1.46, 10.779, 22.486], [9.999, 3.244, 18.327], [4.958, 10.778, 22.486], [1.456, 8.337, 22.439], [8.461, 5.525, 22.493], [4.789, 6.009, 17.056], [3.347, 3.314, 18.384], [6.709, 9.631, 22.066], [0.092, 4.949, 17.518], [1.459, 6.966, 20.969], [6.71, 0.598, 20.672], [3.207, 8.376, 20.483], [8.554, 7.195, 18.84], [1.003, 4.993, 13.556], [0.671, 3.498, 14.74], [6.265, 9.431, 13.756], [9.454, 2.619, 14.492], [6.019, 4.31, 16.243], [1.416, 6.523, 11.765], [6.537, 7.974, 15.009], [4.675, 0.973, 14.965], [8.569, 4.359, 15.602], [8.517, 0.745, 14.849], [8.444, 6.975, 15.064], [6.521, 0.817, 14.032]]}, "run_times": ["melt and quench of 2 cells with the learned potential PET-MAD, 64 runs (156 atoms): 1,876 to 5,556 s each on 4 vCPUs (AMD EPYC, Intel Xeon).", "r²SCAN relaxation, 128 runs (156 atoms): 100 to 693 s each on 16 vCPUs (AMD EPYC, Intel Xeon).", "HSE06 single point, 4 runs (156 atoms): 367 to 879 s each on 16 vCPUs (AMD EPYC, Intel Xeon)."]}